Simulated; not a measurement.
{"formula": "YC2", "space_group": "I4/mmm", "property": "vacancy", "of": {"defect": "C vacancy", "charge": 0}, "method": {"name": "r²SCAN supercell, relaxed in a fixed cell", "program": "dft", "known_error": "In 25 pure metals the vacancy's energy was 0.3 eV from the measured one on average and up to 1.1 eV off; no alloy or metallic compound was checked, and of magnetic compounds only two oxides, whose O vacancies were 0.3 and 0.9 eV too high."}, "notes": ["It is in a supercell of 48 atoms that repeats every 9.6 Å.", "Its cell was run without spin, so no moment was looked for.", "The remaining notes are on the crystal's structure and ground state.", "A real form can lie above another if it is made at high pressure or temperature. DFT can also misrank two forms, as r²SCAN puts rutile above anatase, and hcp Co above bcc."], "caution": "Some of these results are doubtful; see the notes after them.", "values": {"formation_energy_with_its_atom_put_in_its_element_eV": 0.47, "the_same_with_no_atom_moved_eV": 1.59, "element_as": "graphite (space group P6_3/mmc)", "change_of_net_moment_muB": null}, "structure": {"cell": {"a": 3.676, "c": 6.186}, "sites": [["Y", "2a", 0, 0, 0], ["C", "4e", 0, 0, 0.3955]], "relaxed_in": "r²SCAN", "starting_structure": "a measured one from the Crystallography Open Database"}, "ground_state": {"method": "r²SCAN", "program": "dft", "energy_above_hull_meV_per_atom": 53, "magnetic_order": "none"}, "notes_on_the_results": {"notes": ["Relaxing moves the nearest atom, C, by 0.63 Å inwards. The distances that shorten by 0.4 Å or more, to under 3.6 Å, are 1 C–Y from 3.74 to 3.08 Å and 4 C–C from 4.04 to 3.56 Å.", "A learned potential (PET-OMat) gave DFT its first guess, and found no other low minimum by pushing the atoms around this vacancy. From the undistorted crystal, DFT reached the same energy.", "The crystal lies above a mixture that has elemental C, so C's chemical potential in it may be above the element's, which would raise the energy by as much.", "The remaining notes are on the crystal's structure and ground state.", "Another structure of this formula, one from OQMD in space group C2/m, lies 20 meV per atom below the crystal."]}, "run_times": {"this_property": ["The learned potential PET-OMat, relaxations of a supercell with a vacancy (47 atoms, 1 defect position): 33 s on 16 vCPUs (Intel Xeon).", "r²SCAN relaxation in a fixed cell, 3 runs (3×3×3 k-mesh): from 18 s (48 atoms, 4 steps) to 23 s (47 atoms, 6 steps) on 16 vCPUs (AMD EPYC), summing to 62 s.", "r²SCAN single point, 3 runs: from 4 s (3 atoms, 432 k-points) to 24 s (47 atoms, 3×3×3 k-mesh) on 4 vCPUs (AMD EPYC), summing to 34 s.", "r²SCAN single point (47 atoms, 6×6×6 k-mesh): 48 s on 16 vCPUs (AMD EPYC).", "Together these used 40 vCPU-minutes.", "Its runs, timed or not, include those on the perfect crystal, but not any shared ones behind its element's energy."]}}